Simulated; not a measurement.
{"series": "Monolayers with Pb as an adatom", "what_changes": "the host", "about": "These values are gathered from the members' own records, and the series may have further members that aren't given here. A pair of members is compared in the methods that have both. The methods disagree on it if two put it in opposite orders, each by more than any stated margin, and it's otherwise too close to tell if one is within that margin. Signs are counted likewise. A percentage is null where the mean size is within the margin. Agreement between methods doesn't show that they're right.", "quantities": [{"quantity": "the neutral defect's formation energy, with every element from its own phase, in eV", "methods_and_checks": ["Plane-wave DFT, of single defects or pairs in free-standing monolayers, in cells of 72 to 252 sites at Γ, with no spin–orbit coupling. Each charge's lowest shape and spin was searched for, and charged cells are corrected to a lone defect. HSE06, r²SCAN+rVV10 and rev-vdW-DF2 are relaxed on their own lattices. The screened hybrid, whose exact exchange follows the sheet's screening, is a single point on HSE06's structure. X_Y is X on a site of Y, v a vacancy, ad an adatom and i an interstitial. The levels missed their lab check, by about 15% of the gap against 12 that were measured on substrates, and ordered those no better than chance. HSE06's type of doping was right in 24 of 26 cases. No formation energy was checked against a measurement."], "members": [{"member": "Pb_ad in MoS₂", "HSE06": 2.08, "r²SCAN+rVV10": 1.98, "rev-vdW-DF2": 1.97}, {"member": "Pb_ad in WS₂", "HSE06": 2.23, "r²SCAN+rVV10": 2.15, "rev-vdW-DF2": 2.15}, {"member": "Pb_ad in WSe₂", "HSE06": 2.22, "r²SCAN+rVV10": 2.18, "rev-vdW-DF2": 2.2}, {"member": "Pb_ad in MoSe₂", "HSE06": 2.11, "r²SCAN+rVV10": 2.05, "rev-vdW-DF2": 2.06}, {"member": "Pb_ad in MoTe₂", "HSE06": 1.99, "r²SCAN+rVV10": 1.97, "rev-vdW-DF2": 2.0}, {"member": "Pb_ad in h-BN", "HSE06": 2.59, "r²SCAN+rVV10": 2.57, "rev-vdW-DF2": 2.66}, {"member": "Pb_ad in SnS₂", "note": "The defect overlaps its images, so this value depends on the cell's size. In r²SCAN+rVV10 it moves by +0.24 eV from Γ to the zone's boundary. At the charge 0, r²SCAN+rVV10 has another shape or spin than HSE06, and rev-vdW-DF2 starts from that.", "HSE06": 0.67, "r²SCAN+rVV10": 0.62, "rev-vdW-DF2": 0.14}], "agreement": {"margin": 0.1, "all methods": {"on_each_member's_sign": {"agree": 7, "disagree": 0}, "on_each_pair's_order": {"agree": 16, "disagree": 0, "too_close_to_tell": 5}}, "r²SCAN+rVV10 against HSE06": {"on_each_member's_sign": {"agree": 7, "disagree": 0}, "on_each_pair's_order": {"agree": 16, "disagree": 0, "too_close_to_tell": 5}, "mean_difference": -0.0529, "mean_absolute_difference_as_percent_of_the_mean_size": 2.7, "mean_absolute_difference_in_changes_between_members_as_percent_of_their_mean_size": 6.0}, "rev-vdW-DF2 against HSE06": {"on_each_member's_sign": {"agree": 7, "disagree": 0}, "on_each_pair's_order": {"agree": 16, "disagree": 0, "too_close_to_tell": 5}, "mean_difference": -0.101, "mean_absolute_difference_as_percent_of_the_mean_size": 6.3, "mean_absolute_difference_in_changes_between_members_as_percent_of_their_mean_size": 32.9}}}, {"quantity": "the (+1/0) level, in eV above the middle of each method's own gap", "methods_and_checks": ["Plane-wave DFT, of single defects or pairs in free-standing monolayers, in cells of 72 to 252 sites at Γ, with no spin–orbit coupling. Each charge's lowest shape and spin was searched for, and charged cells are corrected to a lone defect. HSE06, r²SCAN+rVV10 and rev-vdW-DF2 are relaxed on their own lattices. The screened hybrid, whose exact exchange follows the sheet's screening, is a single point on HSE06's structure. X_Y is X on a site of Y, v a vacancy, ad an adatom and i an interstitial. The levels missed their lab check, by about 15% of the gap against 12 that were measured on substrates, and ordered those no better than chance. HSE06's type of doping was right in 24 of 26 cases. No formation energy was checked against a measurement."], "members": [{"member": "Pb_ad in MoS₂", "note": "HSE06's gap is 2.22 eV.", "HSE06": 0.26, "screened hybrid": 0.19, "r²SCAN+rVV10": 0.18, "rev-vdW-DF2": 0.1}, {"member": "Pb_ad in WS₂", "note": "HSE06's gap is 2.36 eV.", "HSE06": -0.02, "screened hybrid": -0.06, "r²SCAN+rVV10": -0.06, "rev-vdW-DF2": -0.12}, {"member": "Pb_ad in WSe₂", "note": "HSE06's gap is 2.08 eV.", "HSE06": -0.28, "screened hybrid": -0.32, "r²SCAN+rVV10": -0.29, "rev-vdW-DF2": -0.32}, {"member": "Pb_ad in MoSe₂", "note": "HSE06's gap is 1.98 eV.", "HSE06": -0.02, "screened hybrid": -0.06, "r²SCAN+rVV10": -0.03, "rev-vdW-DF2": -0.1}, {"member": "Pb_ad in MoTe₂", "note": "HSE06's gap is 1.57 eV.", "HSE06": -0.08, "screened hybrid": -0.14, "r²SCAN+rVV10": -0.09, "rev-vdW-DF2": -0.09}, {"member": "Pb_ad in h-BN", "note": "HSE06's gap is 5.67 eV.", "HSE06": -1.46, "screened hybrid": -1.38, "r²SCAN+rVV10": -1.77, "rev-vdW-DF2": -1.45}, {"member": "Pb_ad in SnS₂", "note": "HSE06's gap is 2.52 eV. The defect overlaps its images, so this value depends on the cell's size. In r²SCAN+rVV10 it moves by +0.16 eV from Γ to the zone's boundary. At the charge 0, r²SCAN+rVV10 has another shape or spin than HSE06, and rev-vdW-DF2 starts from that.", "HSE06": 0.45, "screened hybrid": 0.41, "r²SCAN+rVV10": 0.4, "rev-vdW-DF2": 0.2}], "agreement": {"margin": 0.1, "all methods": {"on_each_member's_sign": {"agree": 3, "disagree": 0, "too_close_to_tell": 4}, "on_each_pair's_order": {"agree": 17, "disagree": 0, "too_close_to_tell": 4}}, "screened hybrid against HSE06": {"on_each_member's_sign": {"agree": 4, "disagree": 0, "too_close_to_tell": 3}, "on_each_pair's_order": {"agree": 18, "disagree": 0, "too_close_to_tell": 3}, "mean_difference": -0.03, "mean_absolute_difference_as_percent_of_the_mean_size": 14.4, "mean_absolute_difference_in_changes_between_members_as_percent_of_their_mean_size": 7.1}, "r²SCAN+rVV10 against HSE06": {"on_each_member's_sign": {"agree": 4, "disagree": 0, "too_close_to_tell": 3}, "on_each_pair's_order": {"agree": 18, "disagree": 0, "too_close_to_tell": 3}, "mean_difference": -0.0729, "mean_absolute_difference_as_percent_of_the_mean_size": 19.8, "mean_absolute_difference_in_changes_between_members_as_percent_of_their_mean_size": 15.7}, "rev-vdW-DF2 against HSE06": {"on_each_member's_sign": {"agree": 3, "disagree": 0, "too_close_to_tell": 4}, "on_each_pair's_order": {"agree": 17, "disagree": 0, "too_close_to_tell": 4}, "mean_difference": -0.09, "mean_absolute_difference_as_percent_of_the_mean_size": 25.3, "mean_absolute_difference_in_changes_between_members_as_percent_of_their_mean_size": 16.6}}}, {"quantity": "the (0/-1) level, in eV above the middle of each method's own gap", "methods_and_checks": ["Plane-wave DFT, of single defects or pairs in free-standing monolayers, in cells of 72 to 252 sites at Γ, with no spin–orbit coupling. Each charge's lowest shape and spin was searched for, and charged cells are corrected to a lone defect. HSE06, r²SCAN+rVV10 and rev-vdW-DF2 are relaxed on their own lattices. The screened hybrid, whose exact exchange follows the sheet's screening, is a single point on HSE06's structure. X_Y is X on a site of Y, v a vacancy, ad an adatom and i an interstitial. The levels missed their lab check, by about 15% of the gap against 12 that were measured on substrates, and ordered those no better than chance. HSE06's type of doping was right in 24 of 26 cases. No formation energy was checked against a measurement."], "members": [{"member": "Pb_ad in MoS₂", "note": "No such level was found in or near the gap."}, {"member": "Pb_ad in WS₂", "note": "No such level was found in or near the gap."}, {"member": "Pb_ad in WSe₂", "note": "No such level was found in or near the gap."}, {"member": "Pb_ad in MoSe₂", "note": "No such level was found in or near the gap."}, {"member": "Pb_ad in MoTe₂", "note": "HSE06's gap is 1.57 eV. In HSE06 and the screened hybrid the perfect sheet's own level for trapped electrons is deeper than this one or within 0.2 eV of it, so in this step the defect holds them little better, if at all. At the charge -1, r²SCAN+rVV10 has another shape or spin than HSE06, and rev-vdW-DF2 starts from that. At the charge -1 the carrier is lower when spread over the cell in r²SCAN+rVV10, where a higher state that holds it is counted.", "HSE06": 0.8, "screened hybrid": 0.89, "r²SCAN+rVV10": 0.85, "rev-vdW-DF2": 0.79}, {"member": "Pb_ad in h-BN", "note": "HSE06's gap is 5.67 eV. In rev-vdW-DF2 electrons reach far into the cell's vacuum, so that state may not be bound.", "HSE06": 2.15, "screened hybrid": 2.34, "r²SCAN+rVV10": 1.81, "rev-vdW-DF2": 2.01}, {"member": "Pb_ad in SnS₂", "note": "No such level was found in or near the gap."}], "agreement": {"margin": 0.1, "all methods": {"on_each_member's_sign": {"agree": 2, "disagree": 0}, "on_each_pair's_order": {"agree": 1, "disagree": 0}}, "screened hybrid against HSE06": {"on_each_member's_sign": {"agree": 2, "disagree": 0}, "on_each_pair's_order": {"agree": 1, "disagree": 0}, "mean_difference": 0.14, "mean_absolute_difference_as_percent_of_the_mean_size": 9.5, "mean_absolute_difference_in_changes_between_members_as_percent_of_their_mean_size": 7.4}, "r²SCAN+rVV10 against HSE06": {"on_each_member's_sign": {"agree": 2, "disagree": 0}, "on_each_pair's_order": {"agree": 1, "disagree": 0}, "mean_difference": -0.145, "mean_absolute_difference_as_percent_of_the_mean_size": 13.2, "mean_absolute_difference_in_changes_between_members_as_percent_of_their_mean_size": 28.9}, "rev-vdW-DF2 against HSE06": {"on_each_member's_sign": {"agree": 2, "disagree": 0}, "on_each_pair's_order": {"agree": 1, "disagree": 0}, "mean_difference": -0.075, "mean_absolute_difference_as_percent_of_the_mean_size": 5.1, "mean_absolute_difference_in_changes_between_members_as_percent_of_their_mean_size": 9.6}}}]}